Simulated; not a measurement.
{"formula": "Mo2Rh6Pt", "space_group": "Fmmm", "property": "orbital make-up of the electronic states", "method": {"name": "r²SCAN, with Löwdin's projections of the states", "program": "our DFT code", "known_error": "In our tests on 61 crystals, our DFT code and VASP agreed within 0.05 eV on a centre and 1 point on a share nine times in ten, but another choice of orbitals often changes a share by 10 to 60% of itself, and typically moves a centre by 0.1 eV, or by 0.3 for an early metal's d and 0.7 for a metal's p."}, "notes": ["Our DFT code projects the states on free atoms' orbitals, made orthogonal by Löwdin's method, and our own script averages over energy, so counts and shares are approximate.", "A shell's centre is the mean energy of the middle 80% of its filled states, over all its element's atoms, and its marks are the means around their 10% and 90% points. Its count includes its share of the bonds, so a formally empty shell has one too.", "Energies are from the Fermi level, and states are counted down to −12 eV, or −17 for Mo 4d. A shell may have gaps between its marks, so its centre is a mean and needn't be a level. Weight in a distant band can pull a mark far out, and the centre too.", "Densities of states are of both spins, and are converged to about 5%, except beside narrow peaks and in dips. Those at the Fermi level are averaged over about 0.1 eV, so beside a steep edge they take in its tail.", "The rest of the states lies in shells that aren't named, such as most elements' outer s, or in no orbital, as between the atoms. Most metals' empty p shells aren't projected on, so their neighbours' counts and shares take in part of that weight.", "These states are calculated without spin–orbit coupling, which would split Pt 5d."], "structure": {"cell": {"a": 3.871, "b": 11.408, "c": 11.612}, "sites": [["Mo", "8i", 0, 0, 0.3359], ["Rh", "8h", 0, 0.3326, 0], ["Rh", "16m", 0, 0.1618, 0.1699], ["Pt", "4a", 0, 0, 0]], "relaxed_in": "r²SCAN", "starting_structure": "a calculated one from the Alexandria database"}, "values": {"filled_shells": {"Mo 4d": {"electrons_per_atom": 5.0, "centre_eV": -3.16, "lower_mark_eV": -5.8, "upper_mark_eV": -0.6}, "Rh 4d": {"electrons_per_atom": 8.2, "centre_eV": -2.92, "lower_mark_eV": -5.3, "upper_mark_eV": -0.7}, "Pt 5d": {"electrons_per_atom": 8.8, "centre_eV": -4.36, "lower_mark_eV": -6.0, "upper_mark_eV": -1.4}}, "states_at_the_fermi_level_per_eV_per_atom": 0.95, "mean_states_per_eV_per_atom_in_ranges_from_the_fermi_level": {"−1.5 to 0 eV": 1.16, "−0.3 to 0 eV": 0.96, "0 to 0.3 eV": 0.76, "0 to 1.5 eV": 0.85}, "shares_at_the_fermi_level_percent": {"Rh 4d": 62, "Mo 4d": 24, "Pt 5d": 6, "the rest": 8}, "states_at_the_fermi_level_per_eV_per_atom_of_its_element": {"Mo 4d": 1.02, "Rh 4d": 0.88, "Pt 5d": 0.51}}, "ground_state": {"method": "r²SCAN", "program": "our DFT code", "energy_above_hull_meV_per_atom": 72, "magnetic_order": "none"}, "notes_on_the_results": {"notes": ["Within 1.5 eV of the Fermi level the density of states, per eV and atom and averaged over about 0.1 eV, is highest (1.32) at −1.10 eV. Within 1.5 eV of the Fermi level it is lowest (0.68) at +0.30 eV."]}, "run_times": {"this_property": ["Our DFT code, r²SCAN single point with density of states (9 atoms, 10×10×10 k-mesh, 19×19×19 k-mesh for the density of states): 86 s on 16 vCPUs (Intel Xeon)."]}}